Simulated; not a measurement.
{"material": "ZnO, as a (0001) film at +2% biaxial strain", "wanted": "its permittivity, stiffness and piezoelectric constants", "series": ["Wurtzites, in a cell of 48 formula units, as a film at +2% strain: the host changes", "ZnO, in a cell of 48 formula units, as a film: the strain changes"], "method": "Plane-wave PAW DFT in our DFT code, at 0 K, in a neutral periodic cell of 48 formula units, Zn48O48, with a smooth cutoff centred at 570 eV (510 in HSE06). Structures were searched with the learned potential PET-MAD, and relaxed on the forces of r²SCAN+rVV10. The film is a bulk cell with no surfaces, whose plane is held at this strain from the same composition's stress-free wurtzite phase (positive is tensile). Its height is free. Values in r²SCAN, PBEsol and LDA are each relaxed again in that functional, on its own lattice. Gaps are between the last filled and the first empty level on four k-points that include Γ, after a search for lower electronic states, and HSE06's are on the r²SCAN+rVV10 structures. Optical permittivities and Born charges are by perturbation theory, on k-points that our DFT code refines. The ions' harmonic response, the stiffness and the Berry phases are by finite differences on a shifted 2×2×2 k-mesh.", "definitions": "Permittivities are relative and at fixed strain, stiffnesses are at fixed field, and piezoelectric constants are the proper ones. All are those of one domain, with no part from moving walls, hopping defects or a change of phase. Axis 3 is c, from a cation to the anion that it bonds along c, and the tensors are averaged about it. d33f = e33/C33 and e31f = e31 − e33·C13/C33 are a clamped film's, kt² = e33²/(e33² + ε₀·ε33·C33), and the sound speed is the longitudinal one at open circuit. Stiffnesses are the slopes of the stress in the strained state, and C13 is that of σ3. The effective polar frequency is that at which one vibration with all the Born charges' strength would give the ions' part of the permittivity. The shifts are means along axis 3, for a field or a strain along it, and linearity is tested only there. Coordinations are Hoppe's effective ones.", "known_errors": ["Mean errors of r²SCAN+rVV10 against measurements at room temperature, with marks that were set beforehand: undoped wurtzites' stiffness, 5% on 15 values (mark 10%); undoped wurtzites' piezoelectric constants, 17% on 6 values (mark 20%); undoped wurtzites' static permittivity, 8% on 5 values (mark 15%); d33 in wurtzite alloys other than AlScN, 57% on 4 values (mark 30%), which misses; their gain in d33, 37% on 6 changes with doping (mark 50%); wurtzites' optical permittivity, 12% on 11 values (mark 10%) and 37% on 5 changes with doping (mark 50%), which misses.", "For ZnO and its alloys alone, the sizes were off by these amounts: static permittivity +12 to +18% (2 values); constants e +9 to +43% (3 values); constants d +71 to +122% (2 values); stiffness −19 to +14% (5 values); optical permittivity +13 to +20% (7 values).", "Most alloys' measured values are films' or resonators', and laboratories differ by up to about half, so that error may not all be the method's. Strained films, GaN's piezoelectric constants and hosts other than AlN, GaN and ZnO weren't checked against measurements.", "Against denser k-meshes, in three alloys, the semilocal permittivities, stiffnesses and e33 moved by 0.2% at most, and the shears' e by under 2%.", "In 8 polar cells VASP, along our DFT code's patterns of shifts, differed on average by 12.6% in the ions' part of ε33, 1.2% in e33 and 0.3% in C33.", "In 12 nitride alloys, the standard deviation between two or three quasi-random arrangements was 0 to 8% in e33, 1 to 12% in d33f and 0 to 5% in ε33."], "phases": {"wurtzite": {"static_permittivity_33": {"r²SCAN+rVV10": 10.07, "r²SCAN": 10.16, "PBEsol": 11.36, "LDA": 10.59}, "static_permittivity_11": {"r²SCAN+rVV10": 9.11, "r²SCAN": 9.23, "PBEsol": 10.48, "LDA": 9.77}, "optical_permittivity_33": {"r²SCAN+rVV10": 4.41, "r²SCAN": 4.36, "PBEsol": 5.27, "LDA": 5.06}, "optical_permittivity_11": {"r²SCAN+rVV10": 4.44, "r²SCAN": 4.39, "PBEsol": 5.32, "LDA": 5.1}, "e33_C_per_m2": {"r²SCAN+rVV10": 1.63, "r²SCAN": 1.57, "PBEsol": 1.53, "LDA": 1.6}, "e31_C_per_m2": {"r²SCAN+rVV10": -0.51, "r²SCAN": -0.47, "PBEsol": -0.46, "LDA": -0.52}, "e15_C_per_m2": {"r²SCAN+rVV10": -0.45, "r²SCAN": -0.42, "PBEsol": -0.42, "LDA": -0.46}, "d33f_pm_per_V": {"r²SCAN+rVV10": 9.01, "r²SCAN": 8.68, "PBEsol": 8.55, "LDA": 8.14}, "e31f_C_per_m2": {"r²SCAN+rVV10": -1.5, "r²SCAN": -1.38, "PBEsol": -1.33, "LDA": -1.44}, "thickness_coupling_kt2_percent": {"r²SCAN+rVV10": 14.1, "r²SCAN": 13.2, "PBEsol": 11.5, "LDA": 12.2}, "C33_GPa": {"r²SCAN+rVV10": 181, "r²SCAN": 181, "PBEsol": 179, "LDA": 197}, "C11_GPa": {"r²SCAN+rVV10": 206, "r²SCAN": 204, "PBEsol": 197, "LDA": 216}, "C12_GPa": {"r²SCAN+rVV10": 124, "r²SCAN": 118, "PBEsol": 113, "LDA": 128}, "C13_GPa": {"r²SCAN+rVV10": 110, "r²SCAN": 105, "PBEsol": 101, "LDA": 114}, "C44_GPa": {"r²SCAN+rVV10": 41, "r²SCAN": 43, "PBEsol": 40, "LDA": 42}, "sound_speed_along_c_km_per_s": {"r²SCAN+rVV10": 6.1, "r²SCAN": 6.09, "PBEsol": 5.99, "LDA": 6.18}, "gap_eV": {"r²SCAN+rVV10": 1.23, "r²SCAN": 1.27, "PBEsol": 0.74, "LDA": 0.83, "HSE06": 2.57}, "lattice_constants_A": {"r²SCAN+rVV10": [3.29, 5.083], "r²SCAN": [3.3, 5.098], "PBEsol": [3.294, 5.105], "LDA": [3.251, 5.043]}, "what_explains_them_in_r²SCAN+rVV10": {"c_over_a": 1.545, "mean_u": 0.3909, "least_and_most_buckling_of_a_column_A": [0.55, 0.55], "volume_per_cation_site_A3": 23.82, "density_g_per_cm3": 5.673, "by_element": {"Zn": {"coordination": 4.0, "bond_A": 1.981, "bader_charge_e": 1.29, "born_charge_11_33_e": [2.11, 2.12], "shift_against_O_pm_per_MV_per_cm": 0.35, "shift_against_O_pm_per_percent_of_strain": 1.58}, "O": {"coordination": 4.0, "bond_A": 1.981, "bader_charge_e": -1.29, "born_charge_11_33_e": [-2.11, -2.12]}}, "mean_stress_in_the_plane_GPa": 4.2, "effective_polar_frequency_11_33_per_cm": [392, 358], "ions'_part_of_the_permittivity_33": {"linear": 5.66, "between fields of ±1 MV/cm": 5.66}, "with_the_ions_clamped": {"e33_C_per_m2": -0.62, "C33_GPa": 282}, "ions'_part_of_e33_C_per_m2": {"linear": 2.25, "between strains of ±0.5%": 2.25}}}}, "changes": {"from": "ZnO, as a (0001) film at 0% biaxial strain", "the wurtzite phase's static permittivity along c": {"r²SCAN+rVV10": 0.55, "r²SCAN": 0.51, "PBEsol": 0.49, "LDA": 0.48, "methods_agree_on_the_sign": "yes"}, "the wurtzite phase's e33, in C/m²": {"r²SCAN+rVV10": 0.3, "r²SCAN": 0.31, "PBEsol": 0.29, "LDA": 0.28, "methods_agree_on_the_sign": "yes"}, "the wurtzite phase's d33 with its plane clamped, in pm/V": {"r²SCAN+rVV10": 3.06, "r²SCAN": 2.98, "PBEsol": 2.81, "LDA": 2.62, "methods_agree_on_the_sign": "yes"}, "the wurtzite phase's thickness coupling kt², in %": {"r²SCAN+rVV10": 5.5, "r²SCAN": 5.4, "PBEsol": 4.6, "LDA": 4.7, "methods_agree_on_the_sign": "yes"}, "the wurtzite phase's C33, in GPa": {"r²SCAN+rVV10": -42, "r²SCAN": -40, "PBEsol": -38, "LDA": -42, "methods_agree_on_the_sign": "yes"}}, "r²SCAN+rVV10_structure_of_the_wurtzite_phase": {"cell_A": [[9.87, 0.0, 0.0], [0.0, 11.397, 0.0], [0.0, 0.0, 10.166]], "fractional_positions": {"Zn": "0.0000 0.0000 0.0000; 0.1667 0.2500 0.0000; 0.0000 0.1667 0.2500; 0.1667 0.4167 0.2500; 0.0000 0.0000 0.5000; 0.1667 0.2500 0.5000; 0.0000 0.1667 0.7500; 0.1667 0.4167 0.7500; 0.0000 0.5000 0.0000; 0.1667 0.7500 0.0000; 0.0000 0.6667 0.2500; 0.1667 0.9167 0.2500; 0.0000 0.5000 0.5000; 0.1667 0.7500 0.5000; 0.0000 0.6667 0.7500; 0.1667 0.9167 0.7500; 0.3333 0.0000 0.0000; 0.5000 0.2500 0.0000; 0.3333 0.1667 0.2500; 0.5000 0.4167 0.2500; 0.3333 0.0000 0.5000; 0.5000 0.2500 0.5000; 0.3333 0.1667 0.7500; 0.5000 0.4167 0.7500; 0.3333 0.5000 0.0000; 0.5000 0.7500 0.0000; 0.3333 0.6667 0.2500; 0.5000 0.9167 0.2500; 0.3333 0.5000 0.5000; 0.5000 0.7500 0.5000; 0.3333 0.6667 0.7500; 0.5000 0.9167 0.7500; 0.6667 0.0000 0.0000; 0.8333 0.2500 0.0000; 0.6667 0.1667 0.2500; 0.8333 0.4167 0.2500; 0.6667 0.0000 0.5000; 0.8333 0.2500 0.5000; 0.6667 0.1667 0.7500; 0.8333 0.4167 0.7500; 0.6667 0.5000 0.0000; 0.8333 0.7500 0.0000; 0.6667 0.6667 0.2500; 0.8333 0.9167 0.2500; 0.6667 0.5000 0.5000; 0.8333 0.7500 0.5000; 0.6667 0.6667 0.7500; 0.8333 0.9167 0.7500", "O": "0.0000 0.0000 0.1954; 0.1667 0.2500 0.1954; 0.0000 0.1667 0.4454; 0.1667 0.4167 0.4454; 0.0000 0.0000 0.6954; 0.1667 0.2500 0.6954; 0.0000 0.1667 0.9454; 0.1667 0.4167 0.9454; 0.0000 0.5000 0.1954; 0.1667 0.7500 0.1954; 0.0000 0.6667 0.4454; 0.1667 0.9167 0.4454; 0.0000 0.5000 0.6954; 0.1667 0.7500 0.6954; 0.0000 0.6667 0.9454; 0.1667 0.9167 0.9454; 0.3333 0.0000 0.1954; 0.5000 0.2500 0.1954; 0.3333 0.1667 0.4454; 0.5000 0.4167 0.4454; 0.3333 0.0000 0.6954; 0.5000 0.2500 0.6954; 0.3333 0.1667 0.9454; 0.5000 0.4167 0.9454; 0.3333 0.5000 0.1954; 0.5000 0.7500 0.1954; 0.3333 0.6667 0.4454; 0.5000 0.9167 0.4454; 0.3333 0.5000 0.6954; 0.5000 0.7500 0.6954; 0.3333 0.6667 0.9454; 0.5000 0.9167 0.9454; 0.6667 0.0000 0.1954; 0.8333 0.2500 0.1954; 0.6667 0.1667 0.4454; 0.8333 0.4167 0.4454; 0.6667 0.0000 0.6954; 0.8333 0.2500 0.6954; 0.6667 0.1667 0.9454; 0.8333 0.4167 0.9454; 0.6667 0.5000 0.1954; 0.8333 0.7500 0.1954; 0.6667 0.6667 0.4454; 0.8333 0.9167 0.4454; 0.6667 0.5000 0.6954; 0.8333 0.7500 0.6954; 0.6667 0.6667 0.9454; 0.8333 0.9167 0.9454"}}, "run_times": ["one phase's search with PET-MAD, and its r²SCAN+rVV10 relaxations in our DFT code (96 atoms): 60 s on 4 vCPUs (AMD EPYC).", "one phase's r²SCAN+rVV10 relaxations in our DFT code as a clamped film, with starts and steps from PET-MAD (96 atoms): 58 s on 4 vCPUs (AMD EPYC).", "r²SCAN+rVV10 relaxations and responses to fields and strains, for 1 phase, in our DFT code (96 atoms): 105 s on one H200.", "the phases relaxed again in r²SCAN, in our DFT code, with steps from PET-MAD (96 atoms): 67 s on 4 vCPUs (AMD EPYC).", "r²SCAN relaxations and responses to fields and strains, for 1 phase, in our DFT code (96 atoms): 65 s on one H200.", "the phases relaxed again in PBEsol, in our DFT code, with steps from PET-MAD (96 atoms): 66 s on 4 vCPUs (AMD EPYC).", "PBEsol relaxations and responses to fields and strains, for 1 phase, in our DFT code (96 atoms): 64 s on one H200.", "the phases relaxed again in LDA, in our DFT code, with steps from PET-MAD (96 atoms): 74 s on 4 vCPUs (AMD EPYC).", "LDA relaxations and responses to fields and strains, for 1 phase, in our DFT code (96 atoms): 56 s on one H100.", "HSE06 single points in our DFT code, with a search for lower electronic states (96 atoms): 15 s on one H200."]}